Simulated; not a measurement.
{"formula": "La6Sb3Te2Se", "space_group": "C2/m", "property": "plasma frequency and Fermi velocity", "method": {"name": "r²SCAN+rVV10", "program": "The DFT code and BoltzTraP2 26.3.1", "known_error": "In our tests on 28 metals, its plasma frequencies missed the measured ones by 13% in the median and were mostly too high, most of all in the magnets Fe and FeSn, at 1.7 and 2.6 times the measured."}, "notes": ["BoltzTraP2 interpolated the bands from 3172 irreducible k-points. The sums over the Fermi surface are at 300 K, without spin–orbit coupling. The plasma frequency is Drude's, unscreened. All electrons are taken to have one mean free path λ, which isn't calculated. Correlations that make electrons heavier are left out."], "values": {"plasma_frequency_eV": 3.43, "rms_fermi_velocity_1e5_m_per_s": 5.97, "resistivity_times_mean_free_path_1e-16_ohm_m2": 26.1, "lowest_plasma_frequency_eV": 3.22, "highest_plasma_frequency_eV": 3.75, "resistivity_times_mean_free_path_along_best_axis_1e-16_ohm_m2": 22.9, "resistivity_times_mean_free_path_along_worst_axis_1e-16_ohm_m2": 28.7}, "structure": {"cell": {"a": 19.81, "b": 4.561, "c": 9.09, "beta": 102.96}, "sites": [["La", "4i", 0.1629, 0, 0.5766], ["La", "4i", 0.1646, 0, 0.0882], ["La", "4i", 0.4972, 0, 0.7422], ["Sb", "2a", 0, 0, 0], ["Sb", "4i", 0.3311, 0, 0.665], ["Te", "4i", 0.3341, 0, 0.1668], ["Se", "2c", 0, 0, 0.5]], "relaxed_in": "r²SCAN+rVV10", "starting_structure": "a calculated one from the Alexandria database"}, "ground_state": {"method": "r²SCAN+rVV10", "program": "dft", "energy_above_hull_meV_per_atom": 14, "magnetic_order": "none"}, "notes_on_the_results": {"notes": ["The plasma frequency is 3.75 eV at 7° from a, 3.30 at 7° from the normal to the ab plane and 3.22 along b, with a root mean square of 3.43. On their own k-mesh, these sums have 0.42 states per eV and atom at the Fermi level.", "The resistivity times λ is 22.9 × 10⁻¹⁶ Ω m² at 10° from a, 27.4 at 10° from the normal to the ab plane and 28.7 along b, with a harmonic mean of 26.1."]}, "run_times": {"this_property": ["r²SCAN+rVV10 single point with band energies, 10 runs (12 atoms, 135 k-points): from 20 s (bands at 58 k-points) to 2.3 min (bands at 1,586 k-points) on 16 vCPUs (AMD EPYC), summing to 9.9 min.", "BoltzTraP2, band interpolation and Boltzmann transport, 4 runs (12 atoms): from 3 s (5 bands, 58 irreducible k-points) to 9 s (6 bands, 1,132 irreducible k-points) on 4 vCPUs (AMD EPYC), summing to 21 s.", "BoltzTraP2, band interpolation and Boltzmann transport (12 atoms, 6 bands, 3,172 irreducible k-points): 25 s on 32 vCPUs (Intel Xeon).", "Together these used 2.9 vCPU-hours."]}}